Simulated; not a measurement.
{"formula": "Pb2ZrTiO6", "space_group": "R3m", "property": "a dopant's or impurity's charge states, levels and formation energy", "of": {"defect": "Ca on Ti's site"}, "series": ["Guests on Ti's site in Pb2ZrTiO6 (R3m)", "Ca on Ti's site in different crystals"], "results": {"r²SCAN": {"method": {"name": "r²SCAN supercell at one k-point, searched from several starting structures in PBEsol, corrected for its size, and set against HSE06's band edges", "program": "VASP 6.6.1 for the supercells and the alignment of the band edges, and our DFT code for the host's permittivities, gap in HSE06 and competing phases, with our own scripts for the search, the relaxations and the size correction", "known_error": "As it's run here, against 16 measured levels of s and p elements on a site (12 in Si or Ge), this method was 0.09 eV off on average, or 7% of the gap (34% at worst), where guessing mid-gap is 31% off. That passed our mark. It gave no value for 2 more. The tests of the method as it's run here weren't blind: the calculation, and our rules for which values count, were refined after results on those cases had been seen, though nothing was fitted to them. Formation energies were checked only for 8 interstitial 3d metals in Si, and were 0.43 eV (16%) from measured ones on average, and mostly too low.", "formation_energies": "They are VASP's, and aren't shifted to our DFT code's, since no repeat in that code gave one. Only one of the host's elements is set by our DFT code's formation energy of the host. VASP's PAW files here are lighter, and on 247 binary compounds such files' formation energies differed from our DFT code's by 2% on average, but by up to 0.6 eV an ion in oxides."}, "values": {"stable_charges": null, "transition_levels": null, "formation_energy_with_fermi_level_at_valence_band_top_eV": null, "formation_energy_with_fermi_level_in_mid_gap_eV": null}}, "HSE06": {"method": {"name": "HSE06 supercell at one k-point, with the atoms relaxed from where r²SCAN left them after a search in PBEsol, and also from where the other hybrid did, and corrected for its size", "program": "Our DFT code, after the semilocal runs in VASP 6.6.1, with our own scripts for the search, the relaxations and the size correction", "known_error": "As it's run here, against 18 measured levels of s and p elements on a site (13 in Si or Ge), this method was 0.08 eV off on average, or 9% of the gap (36% at worst), and mostly too high, where guessing mid-gap is 32% off. That passed our mark. The tests of the method as it's run here weren't blind: the calculation, and our rules for which values count, were refined after results on those cases had been seen, though nothing was fitted to them."}, "values": {"stable_charges": null, "transition_levels": null}}, "DD-RSH-CAM": {"method": {"name": "DD-RSH-CAM supercell at one k-point, with the atoms relaxed from where r²SCAN left them after a search in PBEsol, and also from where the other hybrid did, and corrected for its size", "program": "Our DFT code, after the semilocal runs in VASP 6.6.1, with our own scripts for the search, the relaxations and the size correction", "known_error": "As it's run here, against 16 measured levels of s and p elements on a site (13 in Si or Ge), this method was 0.10 eV off on average, or 10% of the gap (42% at worst), and mostly too high, where guessing mid-gap is 31% off. That passed our mark. It gave no value for 2 more. The tests of the method as it's run here weren't blind: the calculation, and our rules for which values count, were refined after results on those cases had been seen, though nothing was fitted to them."}, "values": {"stable_charges": null, "transition_levels": null}}}, "explaining_quantities": {"about": "These are for the first supercell, and the charges that came out stable, except those whose energy is only an estimate. Each functional relaxes from the last one's structure, and stops once it's predicted to gain under 8 meV more (16 in r²SCAN, after its first step), so distances may be a few hundredths of an Å off its own minimum, or still the last one's. One k-point can split bonds that should be equal, by as much as 6% for a soft centre in a narrow gap, and so a splitting of that size doesn't show a real distortion. A guest's move off its site may be false too. Orbitals are Kohn–Sham ones at the supercell's one k-point, which misses the band edges, and count from that functional's own valence-band top with no correction for the cell's charge, so they aren't transition levels. The nearest atoms needn't all be bonded.", "host_band_edges_on_r²SCAN's_structure_with_the_mean_potentials_aligned": {"r²SCAN": {"valence_band_top_eV": 0.0, "conduction_band_bottom_eV": 2.99}, "HSE06": {"valence_band_top_eV": -0.43, "conduction_band_bottom_eV": 3.45}}, "r²SCAN": {"moments_and_shares": "within VASP's atomic spheres", "nearest_atoms_of_the_replaced_atom_Å": {"O": [2.07, 2.07, 2.07]}, "by_charge": {"+2": {"is_settled": false, "nearest_atoms_Å": {"O": [2.18, 2.18, 2.24, 2.25, 2.29, 2.5]}, "guest_off_its_site_Å": 0.04, "largest_move_of_a_host_atom_Å": 1.51, "the_cell's_moment_μB": 0, "highest_filled_orbital": {"eV": -0.07, "percent_on_the_guest": 0}, "lowest_empty_orbital": {"eV": 1.45, "percent_on_the_guest": 0}}, "-1": {"is_settled": false, "nearest_atoms_Å": {"O": [2.21, 2.21, 2.21, 2.26, 2.27, 2.3]}, "guest_off_its_site_Å": 0.03, "largest_move_of_a_host_atom_Å": 0.63, "percent_of_the_trapped_carrier_on_the_guest": 0}, "-2": {"is_settled": false, "nearest_atoms_Å": {"O": [2.2, 2.21, 2.21, 2.27, 2.28, 2.28]}, "guest_off_its_site_Å": 0.01, "largest_move_of_a_host_atom_Å": 0.5, "the_cell's_moment_μB": 0, "highest_filled_orbital": {"eV": -0.08, "percent_on_the_guest": 0}, "lowest_empty_orbital": {"eV": 3.15, "percent_on_the_guest": 0}}}}, "HSE06": {"moments_and_shares": "Hirshfeld's and Voronoi's, in our DFT code", "nearest_atoms_of_the_replaced_atom_Å": {"O": [1.88, 1.88, 1.89, 2.09, 2.09, 2.09]}, "by_charge": {"+2": {"is_settled": false, "nearest_atoms_Å": {"O": [2.17, 2.19, 2.24, 2.27, 2.29, 2.48]}, "guest_off_its_site_Å": 0.09, "largest_move_of_a_host_atom_Å": 1.49, "the_cell's_moment_μB": 0, "highest_filled_orbital": {"eV": -0.11, "percent_on_the_guest": 0}, "lowest_empty_orbital": {"eV": 2.58, "percent_on_the_guest": 0}}, "-2": {"is_settled": false, "nearest_atoms_Å": {"O": [2.18, 2.18, 2.19, 2.27, 2.28, 2.28]}, "guest_off_its_site_Å": 0.02, "largest_move_of_a_host_atom_Å": 0.44, "the_cell's_moment_μB": 0, "highest_filled_orbital": {"eV": -0.21, "percent_on_the_guest": 0}, "lowest_empty_orbital": {"eV": 4.14, "percent_on_the_guest": 0}}}}, "DD-RSH-CAM": {"moments_and_shares": "Hirshfeld's and Voronoi's, in our DFT code", "nearest_atoms_of_the_replaced_atom_Å": {"O": [1.88, 1.88, 1.88, 2.09, 2.09, 2.1]}, "by_charge": {"+2": {"is_settled": false, "nearest_atoms_Å": {"O": [2.17, 2.19, 2.24, 2.28, 2.3, 2.48]}, "guest_off_its_site_Å": 0.08, "largest_move_of_a_host_atom_Å": 1.5, "the_cell's_moment_μB": 0, "highest_filled_orbital": {"eV": -0.13, "percent_on_the_guest": 0}, "lowest_empty_orbital": {"eV": 3.17, "percent_on_the_guest": 0}}, "-2": {"is_settled": false, "nearest_atoms_Å": {"O": [2.17, 2.18, 2.18, 2.26, 2.28, 2.28]}, "guest_off_its_site_Å": 0.01, "largest_move_of_a_host_atom_Å": 0.37, "the_cell's_moment_μB": 0, "highest_filled_orbital": {"eV": -0.28, "percent_on_the_guest": 0}, "lowest_empty_orbital": {"eV": 4.82, "percent_on_the_guest": 0}}}}}, "structure": {"host": {"relaxed_in": "r²SCAN", "relaxed_by": "our DFT code", "cell": {"a": 5.734, "c": 14.243}, "sites": [["Pb", "3a", 0, 0, 0], ["Pb", "3a", 0, 0, 0.4975], ["Zr", "3a", 0, 0, 0.7297], ["Ti", "3a", 0, 0, 0.2297], ["O", "9b", 0.1667, 0.8333, 0.2936], ["O", "9b", 0.1768, 0.8232, 0.7988]], "starting_structure": "a calculated one from the Materials Project"}, "defect_in_r²SCAN": {"supercell_vectors_Å": [[5.734, -6.621, -4.748], [-2.867, 8.276, -4.748], [5.734, 6.621, 4.748]], "the_16_nearest_atoms_from_the_guest_by_charge_Å": {"+2, not settled": [["O", 0.29, 1.85, 1.11], ["O", 1.45, -1.38, 0.86], ["O", -1.37, 0.39, -1.73], ["O", -1.95, -0.68, 0.9], ["O", 1.54, 0.37, -1.66], ["O", -1.41, -1.07, -1.77], ["Pb", 2.78, -1.74, -1.1], ["Pb", -2.91, 1.52, 1.34], ["Pb", 2.72, 1.89, 1.37], ["Pb", 0.16, -3.36, 1.31], ["Pb", 0.23, 0.06, -3.66], ["Pb", 0.14, 3.54, -1.05], ["Pb", -3.31, -1.64, -0.72], ["Pb", 0.07, -0.02, 3.78], ["Zr", 2.83, -1.59, 2.34], ["Zr", -0.14, 3.34, 2.36]], "-1, not settled": [["O", 1.86, -0.62, 1.01], ["O", -0.34, 1.96, 0.95], ["O", -1.47, -1.36, 0.96], ["O", 1.16, 1.18, -1.55], ["O", 0.45, -1.59, -1.55], ["O", -1.76, 0.31, -1.45], ["Pb", 0.02, -0.01, -3.32], ["Pb", -2.85, -1.67, -0.84], ["Pb", 2.85, -1.65, -0.95], ["Pb", 0.06, 3.32, -0.98], ["Pb", 2.88, 1.6, 1.44], ["Pb", -2.83, 1.74, 1.44], ["Pb", -0.03, -3.33, 1.46], ["Pb", -0.06, 0.02, 3.82], ["Zr", 0.02, -3.33, -2.37], ["Zr", 0.01, 3.31, 2.41]], "-2, not settled": [["O", 1.87, -0.63, 0.98], ["O", -0.35, 1.95, 0.97], ["O", -1.47, -1.32, 0.98], ["O", 1.18, 1.17, -1.55], ["O", -1.64, 0.45, -1.51], ["O", 0.41, -1.62, -1.55], ["Pb", -0.01, 0.0, -3.3], ["Pb", -2.83, -1.62, -0.96], ["Pb", 0.01, 3.29, -0.96], ["Pb", 2.85, -1.65, -0.97], ["Pb", 2.88, 1.57, 1.43], ["Pb", -2.82, 1.72, 1.43], ["Pb", -0.07, -3.3, 1.44], ["Pb", -0.04, 0.02, 3.8], ["Zr", 2.86, -1.68, 2.41], ["Zr", -2.88, -1.66, 2.4]]}}}, "notes": {"on all the methods": ["Charges from +2 to −2 were calculated, in a supercell of 60 atoms whose images lie 10.0 Å apart. There, at one mean-value k-point, away from Γ, VASP relaxed 27 defect structures with PBEsol, and then, with r²SCAN, the best at each charge that the defect held. A relaxation stops, often at its first step in the second functional, once it is predicted to gain under 4 meV more in the first or 8 meV in the second (16 after its first step), and that gain is counted. One that runs out of steps may have up to 50 meV left. The size correction (after Kumagai and Oba) uses a static permittivity of 30 to 177 by axis.", "At a charge of +2 and 0 at least one starting structure didn't settle, or moved atoms too far out for this cell, and is left out.", "This Ca has no valence electron left to give once the defect's charge is −2, so at +2 the further holes are on the host's atoms.", "Only the nearest neighbours are listed, so longer bonds may be left out.", "Every value leaves out spin–orbit coupling, which in r²SCAN narrows the host's gap by 0.03 eV (1%).", "The host was relaxed with its symmetry kept. On a coarser k-mesh that both codes took, VASP's gap with the supercell's PAW files differs from our DFT code's in HSE06 by −0.056 eV (−1.4%), and in DD-RSH-CAM by +0.013 eV (+0.3%). The conduction-band bottom is set by our DFT code's gap, so depths below it from VASP's cells would change by as much against VASP's own.", "DD-RSH-CAM's share of exact exchange comes from the electronic permittivity in r²SCAN, and wasn't made self-consistent. Fitted to the screening in the random-phase approximation on r²SCAN's bands, its inverse range is 1.40 Å⁻¹.", "The search can miss a lower structure. In the quickest 59 settled defects of a random sample, twelve further random starting structures at each charge that they held lowered the least energy at some Fermi level by over 0.1 eV in 8, in r²SCAN's first supercell, and by up to 1.3 eV (26% of that gap). This record's search had no such random structures.", "To scale any error here, 0.1 eV is 2.6% of this crystal's gap in HSE06. The tests and other runs of ours that the methods' notes cite mostly used earlier builds of the programs."], "on r²SCAN": ["The band edges are HSE06's, by our DFT code, 3.9 eV apart, with the top placed by VASP. Aligned by the mean electrostatic potential, HSE06's valence-band top lies 0.43 eV below r²SCAN's, and its conduction-band bottom 0.46 eV above r²SCAN's, whose gap is 2.99 eV with the supercell's settings. Unless it is said below, a deep level stays put while those edges move, so its depth changes by that edge's shift.", "The defect's levels aren't settled, since at a charge of +2 and 0 a rearrangement reached the far half of the cell. Started from the same rearrangement, the perfect supercell gains nothing that matters in PBEsol, so the rearrangement is the defect's own, and reaches too far for this cell.", "The study goes on without counting those runs of the defect, so none of the numbers below is settled. As the Fermi level rises through the gap, the defect's charge goes from +2 to −1, then −2. (+2/−1) isn't settled: at a charge of +1, its electron might trap itself in so polar a crystal, and no distortion that would trap it was calculated. The charge of +2 may not be stable at all, since the state at a charge of 0 may lie lower. (−1/−2) lies 0.46 eV above the valence-band top and 3.42 eV below the conduction-band bottom: its hole traps itself on and around one Pb (one with 3 O neighbours). That comes from the closed shell's own orbital, counted from the band edge, which avoids the self-interaction that spreads such a carrier. This level moves with that edge, so HSE06's shift is no part of its depth. In our tests a carrier that spreads this far over its neighbours came out 0.2 to 0.3 eV too deep in a cell of the usual size.", "At a charge of −2, it has 6 O at 2.20 to 2.28 Å, where Ti had 6 O at 1.89 to 2.09 Å. At a charge of +2, it has 6 O at 2.18 to 2.50 Å, where Ti had 6 O at 1.89 to 2.09 Å, and one O atom has moved 1.5 Å off its site, and two O have formed a bond of 1.46 Å. At a charge of −1 the defect has the trapped hole. 28% of its orbital is on one Pb, with 44% in all on four O nearby. The Pb's 3 bonds to O, of 2.39 to 2.52 Å, shorten by 0.10 Å.", "Formation energy, not settled: 2.86 eV with the Fermi level in mid-gap (4.99 eV at the valence-band top and −1.02 eV at the conduction-band bottom), with chemical potentials of zero.", "At a charge of −1 the defect can capture an electron from the conduction-band bottom, which frees 3.42 eV. Its luminescence isn't settled, since its levels aren't, so these numbers are only for information. The atoms then move, by 3.1 amu^½ Å in mass-weighted distance, and give 0.87 eV to phonons, so the emission peaks at 2.55 eV. Of that relaxation, 0.31 eV is the correction for the cell's size, mostly for the ions' polarisation beyond it. The motion and its forces are only those within the cell. By the forces that set off that motion, the phonons' mean energy is 50 meV, and so the Huang–Rhys factor is 17. That makes the band 0.49 eV wide at half its height in the cold, and 0.57 eV at 300 K. The two states' parabolas cross 1.9 eV up, which is the classical barrier to capture without light. Any error in HSE06's gap passes into these energies.", "These further numbers aren't settled. States at a charge of +2 and 0 aren't counted, since a rearrangement reached the far half of the cell. A state at a charge of +1 isn't counted, since this method can't put a further, loosely held hole on the same footing as the trapped first one. If they are counted, then by r²SCAN's own states, at +2, +1, 0, −1 and −2, without the trapped one, (+2/−2) lies 0.81 eV above the valence-band top, the metastable (0/−1) lies 1.60 eV above the valence-band top, the metastable (+2/+1) lies 1.27 eV below the conduction-band bottom and the uncounted state at a charge of 0 misses being stable by 0.02 eV. A carrier in a wide orbital is counted from its band edge there, and moves with it from r²SCAN to HSE06. The energy of so spread a hole depends on the cell. At its one k-point, the perfect crystal's highest filled level lies 0.29 eV below the valence-band top.", "The formation energies count from the elements at 0 K, and not from a real growth, since a compound that limits that is held out so that predictions can be checked on it. So they don't tell how readily the defect forms, and may be below zero."], "on HSE06": ["The defect's levels aren't settled, since at a charge of +2 and 0 a rearrangement reached the far half of the cell. Started from the same rearrangement, the perfect supercell gains nothing that matters in PBEsol, so the rearrangement is the defect's own, and reaches too far for this cell. The study goes on without counting those runs of the defect, so none of the numbers below is settled.", "Our DFT code then relaxed the perfect cell and ten of the defect's structures in HSE06, on the same lattice. The perfect cell's atoms moved by up to 0.04 Å, which gained 0.07 eV, and the defect's structures were given the same moves beforehand. The valence-band top and the gap of 3.92 eV are HSE06's by our DFT code for the crystal's own cell, whose atoms were relaxed likewise, but on a k-mesh and with its symmetry kept. That widened the gap by 0.04 eV.", "At each structure's end our DFT code searched for a lower electronic state, with the net spin free. The atoms were held in that search, so it can miss a state that is lower only once they have moved. For the states that count it found none more than 0.03 eV lower.", "At a charge of +2 the defect was also relaxed from the structure and spin that it has in DD-RSH-CAM, which gave the state that counts, whose gain on relaxing is from there. At a charge of −1 the defect was also relaxed from the structure and spin that it has in DD-RSH-CAM, which gave the state that counts, whose gain on relaxing is from there.", "As the Fermi level rises through the gap, the defect's charge goes from +2 to −2. (+2/−2) isn't settled: at a charge of +1, its electron might trap itself in so polar a crystal, and no distortion that would trap it was calculated. The charge of +2 may not be stable at all, since the state at a charge of 0 may lie lower. The charge of −2 may not be stable at all, since the state at a charge of +1 may lie lower.", "Counting from the valence-band top, the study from r²SCAN's energies, in HSE06's gap of 3.88 eV on r²SCAN's structure, has (+2/−1) unsettled at 0.43 eV; (−1/−2) at 0.46 eV. That study's energy at a charge of −1 isn't plain r²SCAN's, whose self-interaction tends to spread a carrier. The trapped hole's energy is taken from its orbital, as calculated in the same structure without that carrier.", "At a charge of −2, it has 6 O at 2.18 to 2.28 Å, where Ti had 6 O at 1.87 to 2.11 Å. At a charge of +2, it has 6 O at 2.17 to 2.48 Å, where Ti had 6 O at 1.87 to 2.11 Å, and one O atom has moved 1.5 Å off its site, and two O have formed a bond of 1.43 Å.", "The defect's own relaxation in HSE06 gained 0.09 eV at +2, 0.10 eV at 0, 0.11 eV at −1 and 0.12 eV at −2. With self-interaction taken out, the study in r²SCAN traps a hole 0.46 eV from the valence-band top, at a charge of −1. Methods can differ by half an eV or more on such a carrier, even on one structure.", "At a charge of −1 the defect can capture an electron from the conduction-band bottom, which frees 3.60 eV. Its luminescence isn't settled, since its levels aren't, so these numbers are only for information. The atoms then move, by 10.5 amu^½ Å in mass-weighted distance, and give 1.01 eV to phonons, so the emission peaks at 2.59 eV. Of that relaxation, 0.22 eV is the correction for the cell's size, mostly for the ions' polarisation beyond it. The motion and its forces are only those within the cell. By the forces that set off that motion, the phonons' mean energy is 50 meV, and so the Huang–Rhys factor is 20. That makes the band 0.53 eV wide at half its height in the cold, and 0.61 eV at 300 K. The two states' parabolas cross 1.7 eV up, which is the classical barrier to capture without light. Any error in HSE06's gap passes into these energies. This capture is at the level (−1/−2), 0.32 eV above the valence-band top and 3.60 eV below the conduction-band bottom. That isn't among the levels above, since the state at a charge of −1 misses being stable by 0.15 eV where it comes nearest. In that state, with one unpaired electron and 82% of the atoms' spin on one Pb and three O, it has 6 O at 2.18 to 2.31 Å, where Ti had 6 O at 1.87 to 2.11 Å.", "These further numbers aren't settled. States at a charge of +2 and 0 aren't counted, since a rearrangement reached the far half of the cell before the hybrid's own relaxation. A state at a charge of +1 isn't counted, since a carrier is held only weakly or loosely, and a distortion that wasn't calculated might trap it. If they are counted, then by HSE06's own states, at +2, +1, 0, −1 and −2, (+2/−2) lies 0.73 eV above the valence-band top, the metastable (0/−1) lies 1.12 eV above the valence-band top, the metastable (+2/+1) lies 1.63 eV below the conduction-band bottom, the uncounted state at a charge of 0 misses being stable by 0.02 eV and the uncounted state at a charge of +1 misses being stable by 1.56 eV."], "on DD-RSH-CAM": ["The defect's levels aren't settled, since at a charge of +2 and 0 a rearrangement reached the far half of the cell. Started from the same rearrangement, the perfect supercell gains nothing that matters in PBEsol, so the rearrangement is the defect's own, and reaches too far for this cell. The study goes on without counting those runs of the defect, so none of the numbers below is settled.", "Our DFT code then relaxed the perfect cell and ten of the defect's structures in DD-RSH-CAM, on the same lattice. The perfect cell's atoms moved by up to 0.06 Å, which gained 0.17 eV, and the defect's structures were given the same moves beforehand. The valence-band top and the gap of 4.42 eV are DD-RSH-CAM's by our DFT code for the crystal's own cell, whose atoms were relaxed likewise, but on a k-mesh and with its symmetry kept. That widened the gap by 0.05 eV. DD-RSH-CAM's share of exact exchange falls from 100% at short range to 16% at long range, which is the inverse of the crystal's electronic permittivity, and is half way between at 0.3 Å. Where a band edge is made of d levels whose shell isn't full, DD-RSH-CAM's gap can be far too wide: by 1 to 3 eV in the monoxides from MnO to NiO (Liu et al., 2020, J. Phys.: Condens. Matter 32, 015502). In our tests it is 0.7 eV too wide in TiO₂, whose shell is empty, and in LiCoO₂, whose cobalt has no moment, it is 6.5 eV where HSE06 gives 4.2.", "At each structure's end our DFT code searched for a lower electronic state, with the net spin free. The atoms were held in that search, so it can miss a state that is lower only once they have moved. For the states that count it found none more than 0.03 eV lower.", "At a charge of +2 the defect was also relaxed from the structure and spin that it has in HSE06, which gave no clearly lower state that it holds tightly. At a charge of −1 the defect was also relaxed from the structure and spin that it has in HSE06, which gave no clearly lower state that it holds tightly.", "As the Fermi level rises through the gap, the defect's charge goes from +2 to −2. (+2/−2) isn't settled: at a charge of 0, a state that holds its hole may be missing. The charge of +2 may not be stable at all, since the state at a charge of 0 may lie lower.", "Counting from the valence-band top, the study from r²SCAN's energies, in HSE06's gap of 3.9 eV, has (+2/−1) unsettled at 0.43 eV; (−1/−2) at 0.46 eV. That puts (−1/−2) 3.42 eV below HSE06's conduction-band bottom. That study's energy at a charge of −1 isn't plain r²SCAN's, whose self-interaction tends to spread a carrier. The trapped hole's energy is taken from its orbital, as calculated in the same structure without that carrier.", "At a charge of −2, it has 6 O at 2.17 to 2.28 Å, where Ti had 6 O at 1.86 to 2.11 Å. At a charge of +2, it has 6 O at 2.17 to 2.48 Å, where Ti had 6 O at 1.86 to 2.11 Å, and one O atom has moved 1.5 Å off its site, and two O have formed a bond of 1.42 Å.", "The defect's own relaxation in DD-RSH-CAM gained 0.38 eV at +2, 0.55 eV at +1, 0.26 eV at 0, 0.61 eV at −1 and 0.37 eV at −2. With self-interaction taken out, the study in r²SCAN traps a hole 0.46 eV from the valence-band top, at a charge of −1. Methods can differ by half an eV or more on such a carrier, even on one structure.", "At a charge of −1 the defect can capture an electron from the conduction-band bottom, which frees 3.84 eV. Its luminescence isn't settled, since its levels aren't, so these numbers are only for information. The atoms then move, by 11.0 amu^½ Å in mass-weighted distance, and give 0.97 eV to phonons, so the emission peaks at 2.87 eV. Of that relaxation, 0.23 eV is the correction for the cell's size, mostly for the ions' polarisation beyond it. The motion and its forces are only those within the cell. By the forces that set off that motion, the phonons' mean energy is 53 meV, and so the Huang–Rhys factor is 18. That makes the band 0.53 eV wide at half its height in the cold, and 0.61 eV at 300 K. The two states' parabolas cross 2.1 eV up, which is the classical barrier to capture without light. Any error in DD-RSH-CAM's gap passes into these energies. This capture is at the level (−1/−2), 0.57 eV above the valence-band top and 3.84 eV below the conduction-band bottom. That isn't among the levels above, since the state at a charge of −1 misses being stable by 0.15 eV where it comes nearest. In that state, with one unpaired electron and 75% of the atoms' spin on one Pb and two O, it has 6 O at 2.18 to 2.33 Å, where Ti had 6 O at 1.86 to 2.11 Å.", "These further numbers aren't settled. States at a charge of +2 and 0 aren't counted, since a rearrangement reached the far half of the cell before the hybrid's own relaxation. If they are counted, then by DD-RSH-CAM's own states, at +2, +1, 0, −1 and −2, (+2/−2) lies 0.90 eV above the valence-band top, the metastable (0/−1) lies 1.15 eV above the valence-band top and the uncounted state at a charge of 0 misses being stable by 0.08 eV."]}, "run_times": ["HSE06 single point, with a search for lower states, in our DFT code, 2 runs (60 atoms): 194 to 232 s each on 8 vCPUs (AMD EPYC, Intel Xeon).", "HSE06 relaxation, with a search for lower states, in our DFT code, 13 runs (60 atoms): 218 to 2,108 s each on 8 vCPUs (AMD EPYC, Intel Xeon).", "HSE06 band edges of the host in our DFT code (10 atoms): 26 s on 16 vCPUs (AMD EPYC).", "HSE06 relaxation of the host's own cell in our DFT code (10 atoms): 149 s on 8 vCPUs (Intel Xeon).", "HSE06 band edges of the host in our DFT code (10 atoms): 80 s on 8 vCPUs (Intel Xeon).", "DD-RSH-CAM single point, with a search for lower states, in our DFT code, 2 runs (60 atoms): 171 to 562 s each on 8 vCPUs (AMD EPYC).", "DD-RSH-CAM relaxation, with a search for lower states, in our DFT code, 12 runs (60 atoms): 348 to 7,388 s each on 8 vCPUs (AMD EPYC, Intel Xeon).", "DD-RSH-CAM band edges of the host in our DFT code (10 atoms): 46 s on 16 vCPUs (AMD EPYC).", "DD-RSH-CAM relaxation of the host's own cell in our DFT code (10 atoms): 126 s on 8 vCPUs (AMD EPYC).", "DD-RSH-CAM band edges of the host in our DFT code (10 atoms): 94 s on 8 vCPUs (AMD EPYC)."]}